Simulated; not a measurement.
{"formula": "LaTmO3", "space_group": "Pnma", "property": "point defect", "of": {"defect": "Zr on Tm's site"}, "method": {"name": "r²SCAN supercell at one k-point, searched from several starting structures in PBEsol, relaxed in VASP, given its energies by single points in our DFT code, corrected for its size, and set against HSE06's band edges", "program": "VASP 6.6.1 for the supercells' structures, with our DFT code for their energies, our DFT code for the band edges and the permittivity, and pydefect 0.10.1 for the correction", "known_error": "Twenty donors' levels were 0.15 eV from measured ones on average, but the seven deeper than 0.1 eV were 0.4 off and the worst 1.4; formation energies were 0.5 eV off for Schottky and Frenkel pairs, nearly all in halides, and a like calculation of neutral oxygen vacancies was 0.8 eV off. All those tests but the oxygen vacancies' had VASP's energies for the supercells, and not our DFT code's. The cells weren't relaxed again in our DFT code, which would usually change the energies only slightly. A capture's relaxation and emission peak are more sensitive to that."}, "notes": ["Charges from +1 to −3 were calculated, in a supercell of 80 atoms whose images lie 11.7 Å apart. There, at one mean-value k-point, away from Γ, VASP relaxed 23 defect structures with PBEsol, and then, with r²SCAN, the best at each charge that the defect held. A relaxation stops, often at its first step in the second functional, once it is predicted to gain under 4 meV more in the first or 8 meV in the second, and that gain is counted. One that runs out of steps may have up to 50 meV left. The size correction (after Kumagai and Oba) uses a static permittivity of 27 to 38 by axis.", "Aligned by the mean electrostatic potential, HSE06's valence-band top lies 0.73 eV below r²SCAN's, and its conduction-band bottom 0.66 eV above r²SCAN's, whose gap is 5.07 eV with the supercell's settings. The 4f electrons of Tm are held in the core, so any band edge, level or trapping that they would bring is left out. Unless it is said below, a deep level stays put while those edges move, so its depth changes by that edge's shift.", "The remaining notes are on the crystal's structure and ground state.", "Tm is calculated as trivalent, with its 4f electrons held in the core, so their moment and levels are left out. Its PAW file is pslibrary's, regenerated with an added f projector that was set by agreement with VASP.", "Tm's empty 4f level may really lie below the conduction band, and narrow the gap.", "The gap in r²SCAN is usually too narrow, unless a real 4f level lies inside it."], "caution": "The crystal's structure or ground state is in some doubt; see the notes after the results.", "values": {"host_band_gap_eV": 6.45, "stable_charges": [1, 0, -1, -2, -3], "transition_levels": [{"charges": "+1/0", "above_valence_band_eV": 5.25, "below_conduction_band_eV": 1.2}, {"charges": "0/-1", "above_valence_band_eV": 5.5, "below_conduction_band_eV": 0.95}, {"charges": "-1/-2", "above_valence_band_eV": 5.51, "below_conduction_band_eV": 0.94}, {"charges": "-2/-3", "above_valence_band_eV": 5.67, "below_conduction_band_eV": 0.78}], "formation_energy_with_fermi_level_at_valence_band_top_eV": {"+1": -4.4, "0": 0.85, "-1": 6.34, "-2": 11.86, "-3": 17.52}, "formation_energy_with_fermi_level_in_mid_gap_eV": -1.18, "growth_for_these_energies": {"favours_the_defect": "most", "chemical_potentials_from_elements_at_0_K_eV": {"Zr": -0.09, "Tm": -1.35}, "in_equilibrium_with": ["solid La₂O₃ from the Materials Project", "solid Zr₃O from the Materials Project", "solid La₂Zr₂O₇ from the Materials Project"]}, "unpaired_electrons_outside_4f_shells": {"+1": 0, "0": 1, "-1": 2, "-2": 1, "-3": null}, "capture_of_a_carrier": {"charge_before": 0, "captures": "hole", "zero_phonon_line_eV": 5.25, "relaxation_energy_eV": 0.96, "mean_phonon_energy_meV": 63, "huang_rhys_factor": null, "classical_barrier_to_nonradiative_capture_eV": null, "emission_peak_if_radiative_eV": 4.29, "emission_width_at_300_K_eV": 0.63}}, "structure": {"cell": {"a": 6.017, "b": 8.394, "c": 5.828}, "sites": [["La", "4c", 0.0487, 0.25, 0.4854], ["Tm", "4a", 0, 0, 0], ["O", "4c", 0.4485, 0.25, 0.6212], ["O", "8d", 0.196, 0.5645, 0.6944]], "relaxed_in": "r²SCAN", "starting_structure": "a calculated one from the Materials Project"}, "ground_state": {"method": "r²SCAN", "program": "our DFT code", "energy_above_hull_meV_per_atom": 0, "magnetic_order_without_4f_moments": "none"}, "notes_on_the_results": {"notes": ["The formation energies and levels are from single points in our DFT code with r²SCAN, at the same k-point, on the structures that VASP relaxed: the perfect cell's and the defect's at charges of +1, 0, −1, −2 and −3. The elements' energies are our DFT code's too, as the chemical potentials are. The structures, the spins, the orbitals that decide which states count and the relaxation that follows a capture are VASP's. So are r²SCAN's own gap and band edges above, and the energy by which the perfect crystal traps a carrier, which therefore compares only roughly with the energies here. Our DFT code holds the 4f electrons of Tm in the core too, with an f projector that was set by agreement with VASP.", "At a charge of +1, it has 6 O at 2.12 Å, where Tm had 6 O at 2.20 to 2.24 Å. At a charge of 0, with one unpaired electron and 60% of the atoms' spin on one Zr, it has 6 O at 2.18 Å, where Tm had 6 O at 2.20 to 2.24 Å. At a charge of −1, with two unpaired electrons and 57% of the atoms' spin on one Zr, it has 6 O at 2.21 to 2.26 Å, where Tm had 6 O at 2.20 to 2.24 Å. At a charge of −2, with one unpaired electron and 48% of the atoms' spin on one Zr, it has 6 O at 2.21 to 2.47 Å, where Tm had 6 O at 2.20 to 2.24 Å, and lies 0.4 Å off the site, and one O atom has moved 1.1 Å off its site. At a charge of −3, with two unpaired electrons and 57% of the atoms' spin on one Zr, it has 6 O at 2.25 to 2.53 Å, where Tm had 6 O at 2.20 to 2.24 Å, and lies 0.4 Å off the site, and one O atom has moved 1.1 Å off its site.", "At a charge of 0 the defect can capture a hole from the valence-band top, which frees 5.25 eV. The atoms then move, by 2.8 amu^½ Å in mass-weighted distance, and give 0.96 eV to phonons, so the emission peaks at 4.29 eV. Of that relaxation, 0.38 eV is the correction for the cell's size, mostly for the ions' polarisation beyond it. The motion and its forces are only those within the cell. By the forces that set off that motion, the phonons' mean energy is 63 meV. That makes the band 0.58 eV wide at half its height in the cold, and 0.63 eV at 300 K. The classical barrier to capture and the Huang–Rhys factor are too sensitive to the small forces that were left on the initial structure to be given. Any error in HSE06's gap passes into these energies. Stiff modes rule the phonons' mean energy, so a Huang–Rhys factor made from it would be a lower bound. This isn't the light of a transition within Zr's own d or f shells, which wasn't calculated. The hole is taken from its band's edge, though by this method it first traps itself in this crystal, by 0.45 eV, which would lower the zero-phonon line by as much. In our tests in GaN, this method's emission peaks were 0.15 to 0.9 eV too low.", "Where Zr has a partly filled d or f shell, its levels are less sure, since r²SCAN misplaces such a shell. The spin isn't settled, since with no unpaired electrons the charge of −3 lies only about 0.01 eV higher than with two. Much of the conduction-band bottom lies on La, whose 4f levels r²SCAN misplaces, so the defect's levels are less sure than usual.", "O₂ is taken as no richer than at 1000 K and 1 bar, and all else is at 0 K. With the Fermi level less than 4.40 eV above the valence-band top, or less than 0.61 eV below the conduction-band bottom, its energy is below zero, so it would form until it had pushed the Fermi level back.", "The charges −1 and −2 are stable by 0.08 eV at most, which is within this method's error, so they may not all be stable. Each charge's spin was chosen at a k-point that splits degenerate levels, and in PBEsol unless another came close there, so a higher one may be the true one. Only the nearest neighbours are listed, so longer bonds may be left out. HSE06 often makes so wide a gap too narrow, by a few tenths of an eV or, in the widest, by over 2 eV, so levels may lie further from one edge or both than is given, and one just inside the true gap may be missed. The edges' error also passes into the formation energies of charged states, and of those with a shallow or localised carrier.", "The remaining notes are on the crystal's structure and ground state.", "Learned potentials relaxed some other structures of this formula and put them higher, and DFT didn't calculate them, so one may still be lower."]}, "run_times": {"this_property": ["Our DFT code, r²SCAN single point (20 atoms, 36 k-points): 16 s on 4 vCPUs (Intel Xeon Platinum 8259CL).", "Our DFT code, HSE06 single point with band energies (20 atoms, 24 k-points, bands at 2 k-points): 2.2 min on 16 vCPUs (Intel Xeon).", "Our DFT code, r²SCAN single point with band energies (20 atoms, 64 k-points, bands at 4 k-points): 24 s on 4 vCPUs (Intel Xeon 6975P-C).", "Our DFT code, r²SCAN DFPT Γ-point phonons, permittivity and Born charges with their ground state (20 atoms, 36 k-points, 144-point k-mesh for the field's response in a reduced basis): 3.9 min on 16 vCPUs (AMD EPYC).", "pydefect, finite-size charge corrections, 27 runs: 2 to 3 s each on 4 vCPUs (AMD EPYC), summing to 67 s.", "Our DFT code, r²SCAN single point, 6 runs (80 atoms, 1 k-point): from 21 s (charged cell) to 50 s (spin-polarised, charged cell) on 16 vCPUs (Intel Xeon), summing to 3.7 min.", "Its runs, timed or not, include those on the perfect crystal, and any on an element, but not those behind its hull of competing phases."]}}